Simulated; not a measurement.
{"formula": "Zr5Si3", "space_group": "P6_3/mcm", "property": "sound speeds, the Debye temperature, and rough estimates of the thermal conductivity", "method": {"name": "Christoffel's equation for sound, starting from the crystal as relaxed in MS2", "program": "VASP 6.6.1", "run_in": "MS2", "by_quantity": ["Debye temperature, longitudinal speed of sound, transverse speed of sound: MS2, from the elastic constants"], "in_general": "The elastic constants, from strained cells in the ground state's own method, give the speeds and the Debye temperature. Cahill's model gives the conductivity of a glass, and Slack's formula a rough one for the crystal, with no scattering calculated and the anharmonicity guessed from Poisson's ratio. In our test on 51 measured crystals, with r²SCAN's elastic constants, Slack's was typically off by a factor of 2.6, either way. The ground state's own program gives the stresses. Our own scripts fit the elastic constants to them, and apply the published formulas."}, "structure": {"cell": {"a": 7.974, "c": 5.55}, "sites": [["Zr", "4d", "1/3", "2/3", 0], ["Zr", "6g", 0.2529, 0, 0.25], ["Si", "6g", 0.6097, 0, 0.25]], "relaxed_in": "MS2", "starting_structure": "a measured one from the Crystallography Open Database"}, "values": {"longitudinal_sound_speed_of_a_polycrystal_in_km/s": 6.62, "shear_sound_speed_of_a_polycrystal_in_km/s": 3.94, "Debye_mean_of_the_sound_speeds_in_km/s": 4.36, "highest_sound_speed_in_any_direction_in_km/s": 6.85, "lowest_sound_speed_in_any_direction_in_km/s": 3.79, "acoustic_impedance_of_a_polycrystal_in_MRayl": 38.9, "Debye_temperature_from_the_elastic_constants_in_K": 485, "least_lattice_thermal_conductivity_at_300_K_by_Cahill's_model_in_W/(m_K)": 0.97, "lattice_thermal_conductivity_at_300_K_by_Slack's_formula_in_W/(m_K)": null}, "notes_on_the_results": {"notes": ["Sound, from the elastic constants by VASP's MS2: in a polycrystal 6.62 km/s lengthwise and 3.94 in shear, from a bulk modulus of 136 GPa, a shear modulus of 91.2 GPa and a density of 5.87 g/cm³. Its acoustic impedance is 38.9 MRayl.", "The three waves' speeds in km/s are 6.85, 3.93 and 3.79 along a; 6.59, 3.79 and 3.79 along c. Over all directions they range from 3.79 to 6.85.", "Debye temperature: 485 K, from a mean speed of 4.36 km/s, which is over the single crystal's directions and weights the slowest waves most.", "Cahill's model gives 0.97 W/(m K) at 300 K for the conductivity that its lattice would have as a glass, which is roughly the least that it could have.", "In MS2 it is a metal, whose electrons carry and scatter heat, so Slack's estimate is left out."]}, "run_times": {"this_calculation": ["The learned potential PET-OMat, finite-difference Hessian to precondition DFT's relaxation, 4 runs (16 atoms): 11 to 14 s each on 4 vCPUs (Intel Xeon), summing to 51 s.", "VASP, MS2 relaxation in a fixed cell for the elastic constants, 2 runs (16 atoms, 704 k-points, 3 steps): 16 to 20 min each on 16 vCPUs (AMD EPYC).", "VASP, MS2 relaxation in a fixed cell for the elastic constants, 2 runs (16 atoms, 704 k-points): 29 min (3 steps) and 80 min (4 steps) on 32 vCPUs.", "Together these used 68 vCPU-hours."]}}